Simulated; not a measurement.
{"formula": "La3Ni2PtSn3", "space_group": "P-62m", "property": "plasma frequency and Fermi velocity", "method": {"name": "r²SCAN", "program": "The DFT code and BoltzTraP2 26.3.1", "known_error": "In our tests on 28 metals, its plasma frequencies missed the measured ones by 13% in the median and were mostly too high, most of all in the magnets Fe and FeSn, at 1.7 and 2.6 times the measured."}, "notes": ["BoltzTraP2 interpolated the bands from 228 irreducible k-points. The sums over the Fermi surface are at 300 K, without spin–orbit coupling. The plasma frequency is Drude's, unscreened. All electrons are taken to have one mean free path λ, which isn't calculated. Correlations that make electrons heavier are left out."], "values": {"plasma_frequency_eV": 2.0, "rms_fermi_velocity_1e5_m_per_s": 3.74, "resistivity_times_mean_free_path_1e-16_ohm_m2": 47.1, "lowest_plasma_frequency_eV": 1.52, "highest_plasma_frequency_eV": 2.7, "resistivity_times_mean_free_path_along_best_axis_1e-16_ohm_m2": 25.0, "resistivity_times_mean_free_path_along_worst_axis_1e-16_ohm_m2": 84.3}, "structure": {"cell": {"a": 7.514, "c": 4.196}, "sites": [["La", "3f", 0.4173, 0, 0], ["Ni", "2d", "1/3", "2/3", 0.5], ["Pt", "1a", 0, 0, 0], ["Sn", "3g", 0.7462, 0, 0.5]], "relaxed_in": "r²SCAN", "starting_structure": "a calculated one from the Open Quantum Materials Database"}, "ground_state": {"method": "r²SCAN", "program": "dft", "energy_above_hull_meV_per_atom": 55, "magnetic_order": "none"}, "notes_on_the_results": {"notes": ["The plasma frequency is 1.52 eV in the ab plane and 2.70 along c, with a root mean square of 2.00. On their own k-mesh, these sums have 0.25 states per eV and atom at the Fermi level.", "The resistivity times λ is 84.3 × 10⁻¹⁶ Ω m² in the ab plane and 25.0 along c, with a harmonic mean of 47.1."]}, "run_times": {"this_property": ["r²SCAN single point with band energies (9 atoms, 270 k-points, bands at 42 k-points): 27 s on 4 vCPUs (AMD EPYC).", "r²SCAN single point with band energies, 4 runs (9 atoms, 270 k-points): from 17 s (bands at 108 k-points) to 58 s (bands at 320 k-points) on 16 vCPUs (AMD EPYC), summing to 2.3 min.", "BoltzTraP2, band interpolation and Boltzmann transport, 3 runs (9 atoms): from 3 s (5 bands, 42 irreducible k-points) to 3 s (5 bands, 228 irreducible k-points) on 4 vCPUs (AMD EPYC), summing to 9 s.", "Together these used 39 vCPU-minutes."]}}